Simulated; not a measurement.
{"formula": "CsLuF4", "space_group": "Cmcm", "property": "band gap", "method": {"name": "HSE06, without phonons or spin–orbit coupling, but for the values that name the coupling", "program": "dft"}, "notes": ["The change that spin–orbit coupling makes to the gap is from HSE06 made self-consistent with it.", "Coordinates of k are in the reciprocal axes of the conventional cell.", "The remaining notes are on the crystal's structure and ground state.", "r²SCAN puts Lu's filled 4f levels above fluorine's 2p band, so a fluoride's gap can be too narrow in r²SCAN. In our tests two Lu fluorides' gaps lay 1.2 to 1.3 eV under those with Y in place of Lu, against 0.2 to 0.3 in HSE06."], "structure": {"cell": {"a": 4.315, "b": 14.035, "c": 8.429}, "sites": [["Cs", "4c", 0, 0.268, 0.25], ["Lu", "4a", 0, 0, 0], ["F", "4b", 0, 0.5, 0], ["F", "4c", 0, 0.0329, 0.25], ["F", "8f", 0, 0.1466, 0.5482]], "relaxed_in": "r²SCAN", "starting_structure": "a calculated one, made by putting other elements into a structure from the Materials Project or the Crystallography Open Database and relaxing it with the learned potential PET-OMat"}, "values": {"band_gap_eV": 8.18, "gap_type": "indirect", "valence_top_at": "zone-boundary point k = (0, 1, 0)", "conduction_bottom_at": "Γ", "least_direct_gap_eV": 8.22, "least_direct_gap_at": "Γ", "band_gap_with_spin_orbit_eV": 8.08, "least_direct_gap_with_spin_orbit_eV": 8.14}, "ground_state": {"method": "r²SCAN", "program": "dft", "energy_above_hull_meV_per_atom": 35, "band_gap_eV": 6.29, "magnetic_order": "none"}, "notes_on_the_results": {"on_the_method": {"known_error": "In our tests on 19 halides to which it gave over 6 eV, HSE06 was 2 eV narrower than the measured gap on average."}}, "run_times": {"this_property": ["HSE06 single point with band energies, 2 runs (12 atoms): 26 s (36 k-points, bands at 4 k-points) and 34 s (20 k-points, bands at 5 k-points) on 16 vCPUs (Intel Xeon).", "r²SCAN+SOC single point with band energies (12 atoms, 24 k-points, with a search for the band edges over many further k-points): 16 s on 16 vCPUs (Intel Xeon).", "HSE06+SOC single point (12 atoms, 20 k-points): 2.9 min on 16 vCPUs (Intel Xeon).", "Together these used 67 vCPU-minutes."]}}